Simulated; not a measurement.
{"formula": "TiTa14Nb", "space_group": "Cmmm", "property": "relaxed structure and formation energy", "method": {"name": "r²SCAN", "program": "dft", "known_error": "On alloys and other crystals with few anions or none in our tests, it missed measured formation enthalpies by 0.05 eV per atom and volumes by 1.5% on average. Its competing phases and elements may have used any of our builds. Put on one zero, their energies agreed within 0.13 meV per atom in nine of ten, but about one magnetic run in fifty ended in another state."}, "notes": ["A learned potential took the relaxation's first steps, and DFT finished it. No distortion of lower symmetry was looked for, except any that an order of spins or orbitals brings, so the crystal may be unstable against one.", "The values with spin–orbit coupling rest on a further run, with no atom moved. All the others leave it out.", "The hull is built from a list of measured and predicted phases of these elements, in the same method. Most of those were relaxed by a learned potential and then loosely by DFT, which in a few left the potential's cell as it was.", "In our tests the cohesive energies of 22 transition metals missed by 0.4 eV per atom on average, and a compound carries its elements' errors in proportion.", "The states at the Fermi level are averaged over about 0.1 eV.", "A label such as Ta1 counts that element's sites, in the structure's order.", "The formation energy is relative to ω-Ti (lower in r²SCAN than its usual form), bcc Ta and bcc Nb.", "Our list of phases has no other structure of this formula, so none was compared."], "values": {"formation_energy_eV_per_atom": 0.012, "energy_above_hull_meV_per_atom": 21, "cohesive_energy_eV_per_atom": 7.64, "band_gap_eV": 0.0, "states_at_fermi_level_per_eV_per_atom": 1.29, "unenhanced_sommerfeld_coefficient_mJ_per_K2_per_mol_of_atoms": 3.03, "density_g_per_cm3": 15.43, "volume_Å3_per_atom": 17.98, "magnetic_order": "none", "list_of_orders": [{"order": "parallel spins (0.3 μB on Ti)", "energy_meV_per_magnetic_atom": -1.7}, {"order": "no moments", "energy_meV_per_magnetic_atom": 0}], "formation_energy_with_spin_orbit_eV_per_atom": 0.009, "band_gap_with_spin_orbit_eV": 0.0, "states_at_fermi_level_with_spin_orbit_per_eV_per_atom": 1.31, "dimensions_of_bonding": 3, "is_polar": false, "nearest_neighbours_Å": {"Ta–Nb": 2.84, "Ta–Ta": 2.84, "Ti–Ta": 2.86}, "neighbours": {"Ti": "12 Ta (8 at 2.86 and 4 at 3.27 Å) and 2 Nb at 3.30 Å", "Ta1, Ta2 and Ta4": "14 Ta (8 at 2.85 to 2.88 and 6 at 3.27 to 3.33 Å)", "Ta3": "10 Ta (4 at 2.86, 4 at 3.29 and 2 at 3.30 Å), 2 Ti at 2.86 Å and 2 Nb at 2.86 Å", "Ta5": "12 Ta (8 at 2.84 to 2.88 and 4 at 3.27 to 3.33 Å), 1 Ti at 3.27 Å and 1 Nb at 3.32 Å", "Ta6": "1 Nb at 2.84 Å, 12 Ta (6 at 2.84 to 2.88 and 6 at 3.26 to 3.35 Å) and 1 Ti at 2.86 Å", "Nb": "12 Ta (4 at 2.84, 4 at 2.86 and 4 at 3.32 Å) and 2 Ti at 3.30 Å"}, "lowest_mixture_of_other_formulas": [{"formula": "Ta", "space_group": "P-42_1m", "share_of_atoms": 0.833, "formation_energy_eV_per_atom": -0.01, "lies_below_the_elements_reference": true, "structure_is_from": "the Materials Project"}, {"formula": "Ta2Nb3", "space_group": "C2/m", "share_of_atoms": 0.104, "formation_energy_eV_per_atom": -0.005, "structure_is_by_analogy": true}, {"formula": "Ti", "share_of_atoms": 0.062}], "energy_above_that_mixture_meV_per_atom": 21}, "structure": {"cell": {"a": 6.609, "b": 9.333, "c": 9.328}, "sites": [["Ti", "2a", 0, 0, 0], ["Ta", "2c", 0.5, 0, 0.5], ["Ta", "2d", 0, 0, 0.5], ["Ta", "4e", 0.25, 0.25, 0], ["Ta", "4f", 0.25, 0.25, 0.5], ["Ta", "8n", 0, 0.2458, 0.2496], ["Ta", "8o", 0.2534, 0, 0.249], ["Nb", "2b", 0.5, 0, 0]], "relaxed_in": "r²SCAN", "before_relaxation": {"source": "a calculated one from the Alexandria database", "space_group": "Cmmm", "cell": {"a": 6.64, "b": 9.38, "c": 9.369}, "sites": [["Ti", "2a", 0, 0, 0], ["Ta", "2c", 0.5, 0, 0.5], ["Ta", "2d", 0, 0, 0.5], ["Ta", "4e", 0.25, 0.25, 0], ["Ta", "4f", 0.25, 0.25, 0.5], ["Ta", "8n", 0, 0.2461, 0.2494], ["Ta", "8o", 0.2538, 0, 0.249], ["Nb", "2b", 0.5, 0, 0]]}}, "notes_on_the_results": {"notes": ["The relaxed crystal is itself among the listed phases, one from Alexandria.", "This is the lowest state found from 14 collinear starts. The list's distances and energies, per Ti, are from rougher runs with fewer k-points, on the structure relaxed from parallel spins. With the two compared states relaxed and with the full k-points, the lowest of them loses its moments."]}, "run_times": {"relaxation_and_ground_state": ["The learned potential PET-MAD, first guess at the structure, which DFT may not use (16 atoms): 10 s on 4 vCPUs (AMD EPYC).", "r²SCAN single point, 3 runs (16 atoms): from 14 s (108 k-points, light settings) to 24 s (144 k-points, light settings) on 4 vCPUs (AMD EPYC), summing to 61 s.", "r²SCAN single point, 20 runs: from 10 s (16 atoms, 108 k-points, spin-polarised, light settings) to 91 s (16 atoms, 800 k-points, spin-polarised) on 16 vCPUs (AMD EPYC), summing to 11 min.", "r²SCAN relaxation, 3 runs (16 atoms): from 43 s to 45 s (both of those: 144 k-points, spin-polarised, 6 steps) on 16 vCPUs (AMD EPYC), summing to 2.2 min.", "r²SCAN single point (32 atoms, 54 k-points, spin-polarised, light settings): 1.9 min on 16 vCPUs (AMD EPYC).", "r²SCAN single point with band energies (16 atoms, 144 k-points, bands at 140 k-points): 19 s on 16 vCPUs (AMD EPYC).", "r²SCAN single point with density of states (16 atoms, 90 k-points, 720-point k-mesh for the density of states): 16 s on 16 vCPUs (AMD EPYC).", "r²SCAN+SOC single point with density of states (16 atoms, 90 k-points, 720-point k-mesh for the density of states): 55 s on 16 vCPUs (AMD EPYC).", "Together these used 4.4 vCPU-hours."]}}